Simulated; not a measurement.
{"formula": "TiO2", "space_group": "P4_2/mnm", "property": "phonon-limited carrier mobility", "of": {"carriers": "electrons"}, "method": {"name": "An attempt at the iterated Boltzmann equation with all phonons and electron–phonon matrix elements in PBEsol at the structure given, dipoles and quadrupoles included, on bands that our own script fitted to HSE06's, with spin–orbit coupling in the bands but not in the permittivities", "program": "ABINIT 10.8.3, and our DFT code for HSE06's bands", "known_error": "In our tests it found imaginary phonons in several crystals that exist at 300 K, among them halides of silver and thallium, and cubic perovskites."}, "notes": ["In an oxide whose conduction band is made of d states, as this one's may be, the electrons drag a distortion of the lattice along. This calculation leaves that out, and gave two such oxides five and eight times their measured mobilities.", "The remaining notes are on the crystal's structure and ground state.", "A real form can lie above another if it is made at high pressure or temperature. DFT can also misrank two forms, as r²SCAN puts rutile above anatase, and hcp Co above bcc.", "The gap in r²SCAN is typically 20 to 30% too narrow, by our tests."], "values": {"drift_mobility_300K_cm2_per_V_s": null}, "structure": {"cell": {"a": 4.597, "c": 2.953}, "sites": [["Ti", "2a", 0, 0, 0], ["O", "4f", 0.3046, 0.3046, 0]], "relaxed_in": "r²SCAN", "starting_structure": "a measured one from the Crystallography Open Database"}, "measured": ["The measured static permittivity is 251, along c, at 4 K, from capacitance measurements, on a single crystal (quoted by Bonkerud et al., Scientific Reports, 2021).", "The measured static permittivity is 114.9, in the basal plane, at 4 K, from capacitance measurements, on a single crystal (quoted by Bonkerud et al., Scientific Reports, 2021).", "A static permittivity can change greatly with temperature where a phonon is soft."], "ground_state": {"method": "r²SCAN", "program": "our DFT code", "energy_above_hull_meV_per_atom": 14, "magnetic_order": "none"}, "notes_on_the_results": {"notes": ["No value is given, since the crystal has imaginary phonons in PBEsol at this structure, which wasn't relaxed in PBEsol. The crystal may distort, or be held by its atoms' own motion, or PBEsol may be wrong at this structure.", "The run's numbers follow all the same, and may be far off. Its mobility at 300 K came out at 16 cm²/(V s). The imaginary phonons, which reach about 7.6i meV, are left out of the scattering. Real phonons near zero energy scatter too strongly, since nothing here stiffens them as the atoms' own motion would at 300 K.", "Of the electrons, 29% lie in one valley at Γ, 37% in one valley at M (22 meV further from the gap) and 34% in two valleys at R (35 meV further from the gap). HSE06 can misplace one valley against another by 0.1 eV, which could change the mobility severalfold. The band nearest the gap holds 88% of the electrons, and the next bands hold the rest.", "Averaged over the electrons at 300 K, their conductivity mass is 1.14 mₑ as a mean over directions and their density-of-states mass, for all the valleys together, 2.89 mₑ. The mobility and that conductivity mass imply that they lose their momentum every 11 fs.", "With PBEsol's gap widened by 1.50 eV, as much as HSE06 widens it, and without spin–orbit coupling, the electronic permittivity is 6.3 as a mean over directions. The highest phonon has 104 meV.", "With a third as many wavevectors for the carriers, the mobility is 20% lower, so a finer mesh would probably raise it further.", "The remaining notes are on the crystal's structure and ground state.", "The crystal lies 14 meV per atom above another structure of this formula, a measured one (COD 7206075) in space group I4_1/amd."]}, "run_times": {"this_property": ["ABINIT, PBEsol search for band valleys with its ground state (6 atoms, bands with spin–orbit coupling): 16 min on 32 vCPUs (AMD EPYC).", "ABINIT, PBEsol DFPT electron–phonon coupling with its ground state and iterative Boltzmann mobilities, completed despite an imaginary phonon (6 atoms, 96-point q-mesh, k-meshes up to 16×16×28 near the band edge, bands with spin–orbit coupling): 74 min on 60 vCPUs (Intel Xeon)."]}}